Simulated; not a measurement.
{"material": "amorphous SiO₂/largely crystalline HfO₂ with an oxide layer of 75% Te and 25% La", "family": "dipole layers between amorphous silica and largely crystalline hafnia", "design": {"dopant": "Te", "codopant": "La", "share": 25}, "added_cations_1e14_per_cm2": {"La": 1.81, "Te": 5.44}, "method": "Learned potentials made this structure. NEP89 quenched the two films, and PET-MAD relaxed them, and then, with every mass set to 25 u, melted the middle of the stack at 5000 K, held it at 3200 K for 4.5 ps, cooled it to 1400 K in 9 ps and then to 100 K, and relaxed it. r²SCAN at 500 eV (PAW, Γ point, dipole correction) then relaxed it for up to 12 steps, towards 0.12 eV/Å. Atoms tagged 0 stayed where the potentials put them, and those tagged 2 moved as one body. The undoped stacks' and crystalline oxides' values were calculated beforehand in the DFT code, with the same PAW files. A threshold shift is the vacuum step of a blank, which is the same stack with a layer of HfO₂, less this stack's.", "check_against_measurements": "This method missed its check: for six elements, differences between mean shifts were 0.32 V off, where 0.25 was allowed and predicting no change gives 0.44. That supports a large change's direction, and not its size. The other quantities are unchecked. No measured shift was compared for Te.", "limits": "There is no silicon channel, gate metal or fixed charge, and the layer was put at the interface by hand. The potentials have no explicit long-range electrostatics. PET-MAD's energies favour large dipoles more than r²SCAN's do, so it probably exaggerates differences between layers. The slab's free faces can set its gap. The melt's height is fixed by an assumed volume for each oxide, which the added thickness mostly repeats.", "note": "This is one small glass. Its step scatters from glass to glass by 0.6 to 1.2 V, depending on the layer, so only the mean of many is a prediction. A state's shares are as the DFT code divides it among the atoms, and another division would give other shares.", "zero_of_the_shifts": "The blank only adds HfO₂ to HfO₂, which should shift nothing, yet its vacuum step lies 0.26 ± 0.05 V from that of the stack with no layer, for an unknown cause. So the zero of these shifts is unsure by about that much, and those from the blank were mostly more negative than the measured ones.", "threshold_shift_of_all_cells_V": {"mean": -0.716, "standard_error": 0.081, "cells": 128, "mean_from_the_stack_with_no_layer": -0.451}, "r2SCAN": {"vacuum_step_hafnia_less_silica_eV": -2.007, "slab_gap_eV": 2.978, "highest_filled_state_shares": {"O": 0.96, "Si": 0.04, "Hf": 0.0, "Te": 0.0, "La": 0.01}, "lowest_empty_state_shares": {"O": 0.44, "Si": 0.01, "Hf": 0.03, "Te": 0.51, "La": 0.01}, "threshold_shift_V": 0.953, "largest_force_left_eV_per_angstrom": 0.086, "dopants": {"La": {"effective_coordination_number": 4.59, "oxygen_bond_angstrom": 2.374, "share_of_its_oxygens_on_Si": 0.78, "share_of_its_oxygens_on_Hf": 0.0}, "Te": {"effective_coordination_number": 3.41, "oxygen_bond_angstrom": 1.931, "share_of_its_oxygens_on_Si": 0.12, "share_of_its_oxygens_on_Hf": 0.65}}, "Si_O_Si_bridges": 44, "oxygens_on_one_Si": 9, "O_O_bonds": 0}, "structure_from_the_learned_potentials": {"cell_angstrom": [10.5, 10.5, 30.0], "elements": "O Si O O O Si Si Si Si O O Si O O Si O O Si O O O Si O O O O O Si Si Si O O O O O Si O Si O Si O O O Si Si O O O Si Si O O Si O Si O O O O O O Si O O Si O O O O O O Si Hf O O Hf O Hf O Hf O O Hf O Hf O O O O O Hf Hf Hf O O Hf O O O Hf O Hf O Hf O O O O Hf Hf Hf Hf O Hf O O O Hf O O O O O Hf O Hf O O O O Hf O O O O Hf O O O O O Hf O O O O Te O Te Te O O O Te O O O O O O O La O O Te Te La", "tags": "00010110100001111010110111100011010001011100000110011110100001100101011122221121112222111111222122112222111122111222211221212211111221112122221111111111111111111111111", "positions_angstrom": [[9.705, 2.914, 5.312], [5.353, 4.503, 6.723], [2.316, 9.972, 5.837], [5.108, 4.12, 10.6], [0.91, 6.389, 7.653], [10.277, 6.749, 14.152], [8.53, 10.06, 10.739], [0.956, 6.766, 6.054], [1.776, 6.856, 11.845], [6.154, 0.969, 7.919], [7.594, 1.298, 5.75], [10.492, 2.656, 8.463], [0.578, 3.699, 7.367], [7.969, 8.622, 10.197], [4.255, 1.305, 11.632], [1.498, 6.945, 10.216], [1.927, 10.035, 10.359], [9.18, 1.547, 6.089], [7.582, 0.823, 10.642], [6.654, 5.392, 6.344], [0.583, 5.432, 14.734], [2.182, 9.751, 11.94], [1.204, 1.643, 8.84], [0.907, 9.963, 12.897], [8.844, 9.864, 12.351], [3.23, 2.558, 11.104], [7.54, 4.127, 10.873], [7.882, 5.614, 7.349], [3.874, 9.891, 6.374], [2.011, 6.292, 8.838], [0.416, 7.146, 12.73], [6.482, 6.357, 10.031], [5.508, 2.968, 6.206], [2.362, 5.458, 12.291], [10.183, 0.298, 5.739], [0.75, 9.684, 6.302], [4.953, 0.424, 5.671], [7.878, 7.118, 9.64], [9.308, 1.839, 7.687], [3.817, 3.532, 9.721], [9.929, 10.428, 10.001], [4.199, 2.167, 8.888], [0.666, 5.363, 5.23], [6.073, 1.426, 6.353], [3.725, 6.947, 6.536], [9.153, 5.271, 6.505], [5.13, 4.514, 8.344], [2.591, 4.663, 9.343], [9.128, 4.592, 10.651], [10.303, 4.247, 6.046], [4.221, 5.457, 6.078], [9.975, 3.506, 9.736], [0.856, 0.078, 9.279], [7.142, 4.082, 14.331], [6.342, 4.729, 9.675], [3.804, 10.355, 7.938], [0.895, 5.97, 19.165], [2.442, 7.147, 5.6], [4.506, 8.368, 6.299], [0.769, 9.697, 7.936], [0.193, 8.203, 5.836], [9.979, 0.116, 13.262], [10.381, 7.912, 15.279], [7.91, 7.113, 8.0], [4.909, 0.551, 8.887], [2.685, 8.213, 12.147], [7.689, 4.542, 8.57], [4.852, 0.252, 10.456], [3.37, 6.848, 8.132], [3.24, 0.342, 12.469], [9.104, 6.172, 10.21], [9.407, 9.121, 15.857], [0.891, 6.505, 24.331], [0.882, 2.503, 22.763], [0.89, 5.028, 22.947], [4.389, 1.251, 24.343], [5.945, 3.788, 17.136], [2.665, 10.022, 19.383], [2.64, 5.355, 24.763], [0.985, 2.154, 20.636], [7.791, 3.492, 19.205], [7.39, 8.415, 18.9], [6.138, 3.915, 23.237], [6.14, 0.103, 24.77], [0.887, 1.248, 24.343], [7.886, 10.282, 22.949], [6.092, 1.07, 20.884], [2.621, 3.612, 21.061], [2.618, 8.817, 21.124], [9.957, 1.695, 12.976], [6.611, 7.793, 17.091], [4.371, 2.197, 20.652], [7.889, 6.504, 24.334], [4.385, 7.752, 22.756], [0.889, 10.283, 22.942], [5.99, 4.631, 19.246], [2.637, 2.545, 24.718], [7.884, 2.505, 22.758], [5.898, 9.852, 17.303], [9.837, 10.148, 19.253], [6.141, 7.794, 24.711], [7.888, 1.253, 24.342], [4.39, 10.28, 22.954], [2.639, 3.913, 23.242], [9.777, 3.725, 21.028], [4.432, 0.806, 18.939], [2.897, 9.931, 17.255], [9.711, 9.633, 17.334], [6.138, 9.166, 23.239], [9.638, 9.169, 23.228], [6.093, 10.091, 19.446], [2.707, 4.85, 19.294], [4.682, 7.489, 16.547], [4.389, 6.499, 24.338], [2.632, 7.797, 24.708], [9.631, 2.549, 24.72], [7.884, 7.754, 22.749], [0.937, 7.469, 20.641], [9.445, 6.318, 20.592], [9.64, 5.36, 24.761], [4.388, 5.028, 22.948], [6.698, 6.132, 15.564], [9.639, 7.8, 24.698], [4.421, 7.347, 20.639], [4.385, 2.501, 22.758], [2.637, 9.166, 23.234], [2.707, 1.015, 20.867], [7.918, 0.534, 19.208], [9.571, 8.867, 20.957], [6.19, 8.859, 21.146], [7.812, 7.543, 20.684], [9.64, 0.105, 24.759], [6.139, 5.353, 24.762], [1.002, 8.759, 19.169], [4.411, 9.748, 14.957], [7.868, 2.098, 20.625], [2.634, 0.103, 24.762], [6.293, 6.253, 20.626], [7.888, 5.032, 22.946], [0.891, 7.754, 22.745], [6.136, 2.546, 24.712], [9.637, 3.917, 23.242], [6.032, 3.609, 21.078], [9.703, 1.173, 20.82], [8.702, 6.422, 13.915], [7.902, 8.503, 15.849], [9.836, 4.768, 19.376], [1.908, 3.088, 14.886], [7.458, 4.532, 16.428], [1.05, 4.119, 16.147], [7.235, 5.929, 17.936], [4.406, 8.767, 19.286], [2.455, 4.864, 17.107], [4.389, 0.345, 16.637], [5.244, 7.27, 13.764], [4.285, 3.474, 19.116], [4.395, 5.984, 19.042], [0.991, 0.783, 19.065], [9.789, 4.364, 12.092], [9.567, 10.346, 14.806], [5.416, 1.822, 12.571], [1.338, 3.419, 12.56], [0.907, 3.48, 19.063], [2.66, 6.305, 20.819], [6.883, 5.908, 13.619], [3.88, 7.899, 14.916], [7.597, 2.266, 12.382]]}, "structure_after_r2SCAN": {"cell_angstrom": [10.5, 10.5, 30.0], "elements": "O Si O O O Si Si Si Si O O Si O O Si O O Si O O O Si O O O O O Si Si Si O O O O O Si O Si O Si O O O Si Si O O O Si Si O O Si O Si O O O O O O Si O O Si O O O O O O Si Hf O O Hf O Hf O Hf O O Hf O Hf O O O O O Hf Hf Hf O O Hf O O O Hf O Hf O Hf O O O O Hf Hf Hf Hf O Hf O O O Hf O O O O O Hf O Hf O O O O Hf O O O O Hf O O O O O Hf O O O O Te O Te Te O O O Te O O O O O O O La O O Te Te La", "tags": "00010110100001111010110111100011010001011100000110011110100001100101011122221121112222111111222122112222111122111222211221212211111221112122221111111111111111111111111", "positions_angstrom": [[9.705, 2.914, 5.312], [5.353, 4.503, 6.723], [2.316, 9.972, 5.837], [5.156, 4.094, 10.594], [0.91, 6.389, 7.653], [10.149, 6.691, 14.021], [8.474, 10.111, 10.64], [0.956, 6.766, 6.054], [1.765, 6.862, 11.835], [6.154, 0.969, 7.919], [7.594, 1.298, 5.75], [10.492, 2.656, 8.463], [0.578, 3.699, 7.367], [7.955, 8.647, 10.154], [4.207, 1.285, 11.611], [1.5, 6.942, 10.211], [1.896, 10.018, 10.339], [9.18, 1.547, 6.089], [7.496, 0.842, 10.458], [6.654, 5.392, 6.344], [0.413, 5.384, 14.673], [2.11, 9.765, 11.923], [1.204, 1.643, 8.84], [0.798, 9.934, 12.834], [8.715, 10.008, 12.274], [3.258, 2.572, 11.062], [7.58, 4.171, 10.893], [7.882, 5.614, 7.349], [3.874, 9.891, 6.374], [2.011, 6.292, 8.838], [0.375, 7.138, 12.661], [6.492, 6.368, 10.036], [5.508, 2.968, 6.206], [2.4, 5.507, 12.337], [10.183, 0.298, 5.739], [0.75, 9.684, 6.302], [4.953, 0.424, 5.671], [7.881, 7.136, 9.63], [9.308, 1.839, 7.687], [3.861, 3.544, 9.678], [9.907, 10.477, 9.98], [4.22, 2.166, 8.867], [0.666, 5.363, 5.23], [6.073, 1.426, 6.353], [3.725, 6.947, 6.536], [9.153, 5.271, 6.505], [5.13, 4.514, 8.344], [2.608, 4.665, 9.349], [9.161, 4.632, 10.643], [10.303, 4.247, 6.046], [4.221, 5.457, 6.078], [9.983, 3.511, 9.741], [0.839, 0.084, 9.264], [7.027, 3.996, 14.143], [6.369, 4.74, 9.676], [3.804, 10.355, 7.938], [0.639, 5.753, 18.99], [2.442, 7.147, 5.6], [4.506, 8.368, 6.299], [0.769, 9.697, 7.936], [0.193, 8.203, 5.836], [9.906, 0.157, 13.195], [10.209, 7.853, 15.152], [7.91, 7.113, 8.0], [4.909, 0.551, 8.887], [2.651, 8.239, 12.157], [7.689, 4.542, 8.57], [4.788, 0.22, 10.45], [3.37, 6.848, 8.132], [3.123, 0.397, 12.45], [9.12, 6.203, 10.183], [9.224, 9.054, 15.686], [0.64, 6.259, 24.131], [0.632, 2.257, 22.563], [0.64, 4.782, 22.747], [4.138, 1.005, 24.144], [5.702, 3.691, 16.887], [2.41, 9.814, 19.179], [2.389, 5.109, 24.564], [0.734, 1.936, 20.438], [7.519, 3.275, 18.981], [7.179, 8.237, 18.709], [5.887, 3.669, 23.037], [5.89, -0.143, 24.57], [0.636, 1.002, 24.143], [7.636, 10.036, 22.749], [5.836, 0.85, 20.709], [2.377, 3.379, 20.867], [2.37, 8.588, 20.919], [9.938, 1.739, 12.939], [6.462, 7.658, 16.867], [4.123, 1.982, 20.445], [7.638, 6.258, 24.134], [4.134, 7.506, 22.556], [0.638, 10.037, 22.742], [5.742, 4.435, 19.032], [2.386, 2.299, 24.518], [7.633, 2.259, 22.558], [5.673, 9.689, 17.11], [9.578, 9.949, 19.101], [5.89, 7.548, 24.511], [7.637, 1.007, 24.142], [4.139, 10.034, 22.755], [2.388, 3.667, 23.042], [9.508, 3.503, 20.81], [4.188, 0.606, 18.751], [2.657, 9.766, 17.063], [9.476, 9.518, 17.185], [5.888, 8.92, 23.039], [9.387, 8.923, 23.028], [5.845, 9.892, 19.26], [2.469, 4.647, 19.113], [4.542, 7.311, 16.339], [4.138, 6.253, 24.139], [2.382, 7.551, 24.509], [9.38, 2.303, 24.52], [7.634, 7.508, 22.549], [0.683, 7.25, 20.444], [9.182, 6.079, 20.387], [9.389, 5.114, 24.561], [4.137, 4.782, 22.748], [6.626, 6.025, 15.373], [9.388, 7.554, 24.499], [4.17, 7.139, 20.436], [4.134, 2.255, 22.558], [2.386, 8.92, 23.034], [2.461, 0.79, 20.669], [7.66, 0.349, 19.028], [9.322, 8.633, 20.781], [5.942, 8.633, 20.946], [7.563, 7.32, 20.483], [9.389, -0.141, 24.559], [5.888, 5.107, 24.562], [0.745, 8.548, 18.984], [4.176, 9.56, 14.787], [7.604, 1.896, 20.422], [2.383, -0.143, 24.562], [6.052, 6.036, 20.418], [7.637, 4.786, 22.746], [0.64, 7.508, 22.545], [5.885, 2.3, 24.513], [9.386, 3.671, 23.043], [5.789, 3.388, 20.873], [9.448, 0.961, 20.643], [8.575, 6.415, 13.697], [7.712, 8.454, 15.63], [9.594, 4.553, 19.158], [1.822, 3.041, 14.74], [7.267, 4.387, 16.253], [0.859, 3.993, 15.964], [7.035, 5.766, 17.756], [4.159, 8.566, 19.092], [2.227, 4.714, 16.971], [4.152, 0.149, 16.432], [5.188, 7.214, 13.598], [4.047, 3.267, 18.906], [4.141, 5.783, 18.858], [0.733, 0.577, 18.883], [9.875, 4.463, 12.058], [9.449, 10.334, 14.716], [5.375, 1.737, 12.574], [1.351, 3.412, 12.418], [0.656, 3.279, 18.879], [2.41, 6.089, 20.638], [6.792, 5.811, 13.423], [3.749, 7.686, 14.698], [7.537, 2.19, 12.27]]}, "run_times": ["melt and quench of 2 cells with the learned potential PET-MAD, 64 runs (167 atoms): 2,096 to 5,328 s each on 4 vCPUs (AMD EPYC, Intel Xeon).", "r²SCAN relaxation, 128 runs (167 atoms): 142 to 1,165 s each on 16 vCPUs (AMD EPYC, Intel Xeon).", "HSE06 single point, 4 runs (167 atoms): 651 to 1,505 s each on 16 vCPUs (AMD EPYC, Intel Xeon)."]}